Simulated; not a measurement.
{"material": "amorphous SiO₂/largely crystalline HfO₂ with an oxide layer of 75% Nb and 25% Mo", "family": "dipole layers between amorphous silica and largely crystalline hafnia", "design": {"dopant": "Mo", "codopant": "Nb", "share": 75}, "added_cations_1e14_per_cm2": {"Mo": 1.81, "Nb": 5.44}, "method": "Learned potentials made this structure. NEP89 quenched the two films, and PET-MAD relaxed them, and then, with every mass set to 25 u, melted the middle of the stack at 5000 K, held it at 3200 K for 4.5 ps, cooled it to 1400 K in 9 ps and then to 100 K, and relaxed it. r²SCAN at 500 eV (PAW, Γ point, dipole correction) then relaxed it for up to 12 steps, towards 0.12 eV/Å. Atoms tagged 0 stayed where the potentials put them, and those tagged 2 moved as one body. The undoped stacks' and crystalline oxides' values were calculated beforehand in the DFT code, with the same PAW files. A threshold shift is the vacuum step of a blank, which is the same stack with a layer of HfO₂, less this stack's.", "check_against_measurements": "This method missed its check: for six elements, differences between mean shifts were 0.32 V off, where 0.25 was allowed and predicting no change gives 0.44. That supports a large change's direction, and not its size. The other quantities are unchecked. No measured shift was compared for Mo. No measured shift was compared for Nb.", "limits": "There is no silicon channel, gate metal or fixed charge, and the layer was put at the interface by hand. The potentials have no explicit long-range electrostatics. PET-MAD's energies favour large dipoles more than r²SCAN's do, so it probably exaggerates differences between layers. The slab's free faces can set its gap. The melt's height is fixed by an assumed volume for each oxide, which the added thickness mostly repeats.", "note": "This is one small glass. Its step scatters from glass to glass by 0.6 to 1.2 V, depending on the layer, so only the mean of many is a prediction. A state's shares are as the DFT code divides it among the atoms, and another division would give other shares.", "zero_of_the_shifts": "The blank only adds HfO₂ to HfO₂, which should shift nothing, yet its vacuum step lies 0.26 ± 0.05 V from that of the stack with no layer, for an unknown cause. So the zero of these shifts is unsure by about that much, and those from the blank were mostly more negative than the measured ones. This layer's mean shift is negative from the blank and positive from the stack with no layer, so the calculation doesn't show which way it moves a threshold.", "threshold_shift_of_all_cells_V": {"mean": -0.178, "standard_error": 0.065, "cells": 124, "mean_from_the_stack_with_no_layer": 0.084}, "r2SCAN": {"vacuum_step_hafnia_less_silica_eV": -1.513, "slab_gap_eV": 3.177, "highest_filled_state_shares": {"Si": 0.0, "O": 0.95, "Hf": 0.05, "Nb": 0.0, "Mo": 0.0}, "lowest_empty_state_shares": {"Si": 0.0, "O": 0.36, "Hf": 0.03, "Nb": 0.3, "Mo": 0.31}, "threshold_shift_V": 0.14, "largest_force_left_eV_per_angstrom": 0.057, "dopants": {"Mo": {"effective_coordination_number": 4.22, "oxygen_bond_angstrom": 1.822, "share_of_its_oxygens_on_Si": 0.0, "share_of_its_oxygens_on_Hf": 0.7}, "Nb": {"effective_coordination_number": 5.0, "oxygen_bond_angstrom": 1.935, "share_of_its_oxygens_on_Si": 0.23, "share_of_its_oxygens_on_Hf": 0.41}}, "Si_O_Si_bridges": 45, "oxygens_on_one_Si": 6, "O_O_bonds": 0}, "structure_from_the_learned_potentials": {"cell_angstrom": [10.5, 10.5, 30.0], "elements": "Si Si Si O Si O Si O O O O Si Si Si Si O O Si O Si Si O O Si O Si O O Si O O Si O Si O Si Si O Si Si Si O O O O O O O O Si O O O O Si O O O O O O O O O O O O O O O O O O Hf Hf O O O O O O O O O Hf O O O O O O O O Hf O O O Hf O Hf O O Hf O Hf Hf Hf O O O Hf O O Hf Hf O O Hf O O Hf Hf O O O Hf Hf O O Hf Hf O Hf O O O O Hf Hf O O Hf O O O O O Nb O O Nb Nb O O O O Mo Nb Nb O O O O O O O O Mo O O O Nb O", "tags": "10111100011101110101110110100110100001000111000001010100100100000101011121111211211122212221211122121122112222222211222211212111121121211212122111111111111111111111111111111", "positions_angstrom": [[2.913, 7.228, 11.15], [4.583, 10.281, 6.159], [5.472, 6.164, 10.938], [0.674, 0.361, 11.253], [9.205, 8.425, 12.264], [8.323, 3.915, 10.137], [7.96, 3.932, 8.545], [3.571, 0.845, 5.401], [2.392, 4.998, 7.663], [0.385, 7.779, 16.093], [6.064, 7.01, 9.699], [7.706, 5.821, 12.99], [2.43, 1.911, 5.918], [1.73, 9.998, 10.35], [4.346, 3.412, 10.252], [2.867, 0.537, 9.782], [4.439, 0.126, 7.762], [1.8, 4.456, 11.498], [9.932, 1.533, 7.418], [9.282, 3.718, 11.439], [9.57, 0.706, 11.283], [4.39, 7.028, 11.803], [4.771, 2.489, 8.94], [0.069, 9.001, 14.967], [4.952, 4.867, 10.132], [3.667, 1.329, 8.564], [3.187, 6.738, 9.634], [2.744, 3.464, 5.49], [8.448, 7.494, 6.716], [8.058, 7.396, 12.768], [1.153, 5.7, 14.87], [3.612, 7.319, 6.446], [1.912, 6.082, 11.718], [7.721, 10.218, 5.978], [0.664, 5.128, 5.798], [2.115, 6.365, 8.495], [6.062, 6.389, 8.185], [9.275, 2.161, 11.932], [2.249, 4.91, 6.038], [8.604, 1.15, 8.271], [9.87, 1.815, 5.814], [0.307, 4.08, 11.065], [0.821, 9.216, 9.227], [9.684, 7.898, 10.79], [9.361, 3.34, 5.476], [0.924, 1.578, 5.349], [7.606, 2.42, 8.086], [9.434, 7.773, 7.994], [8.337, 8.736, 5.676], [10.355, 7.89, 9.304], [4.711, 6.505, 7.325], [4.964, 2.674, 11.544], [7.852, 10.403, 7.59], [8.811, 9.996, 12.067], [9.651, 4.77, 6.22], [9.295, 4.494, 7.793], [0.68, 6.487, 9.197], [6.132, 10.405, 5.632], [3.072, 6.178, 5.39], [8.856, 4.748, 12.617], [4.128, 8.732, 5.86], [7.008, 7.414, 7.41], [8.808, 6.131, 5.886], [6.715, 4.896, 8.174], [2.352, 7.602, 7.456], [2.395, 8.766, 11.232], [8.712, 0.802, 5.234], [1.32, 9.996, 14.661], [2.51, 1.845, 7.545], [8.993, 0.775, 9.772], [6.495, 5.539, 11.982], [6.268, 2.033, 14.036], [8.588, 1.671, 24.692], [8.411, 6.958, 20.542], [3.526, 10.493, 20.618], [4.455, 8.572, 21.175], [5.688, 9.23, 17.484], [8.558, 3.422, 22.738], [3.669, 0.06, 15.933], [4.384, 6.761, 19.224], [0.904, 8.657, 24.766], [1.69, 3.412, 19.327], [7.3, 5.203, 20.737], [1.856, 1.006, 20.502], [4.712, 5.159, 23.222], [8.592, 8.664, 24.702], [8.555, 10.411, 22.746], [2.313, 3.875, 12.911], [5.832, 3.413, 22.926], [3.342, 1.664, 24.704], [8.561, 6.922, 22.736], [4.321, 3.478, 18.886], [0.588, 6.916, 22.937], [8.379, 3.476, 20.487], [7.948, 7.933, 16.579], [9.803, 5.254, 21.077], [3.344, 8.655, 24.692], [7.302, 6.913, 24.318], [8.924, 10.008, 19.035], [9.968, 5.168, 23.223], [5.799, 5.191, 17.093], [4.608, 4.962, 21.047], [7.297, 3.417, 24.318], [3.309, 6.893, 22.744], [2.885, 7.198, 20.55], [0.397, 10.204, 20.237], [9.968, 8.662, 23.235], [3.303, 10.416, 22.747], [3.304, 3.404, 22.738], [3.342, 5.15, 24.698], [9.969, 1.665, 23.23], [0.901, 1.666, 24.76], [0.899, 5.165, 24.756], [7.3, 10.415, 24.326], [0.451, 5.123, 19.373], [3.561, 9.137, 19.021], [0.58, 3.415, 22.94], [2.053, 10.411, 24.336], [6.153, 8.66, 24.75], [0.582, 10.412, 22.952], [5.792, 5.23, 19.286], [3.162, 3.595, 20.707], [6.147, 5.164, 24.747], [5.807, 10.49, 19.872], [8.589, 5.172, 24.689], [2.692, 2.802, 17.668], [9.622, 8.708, 17.648], [3.475, 2.813, 15.74], [9.67, 8.786, 21.16], [2.052, 6.907, 24.329], [7.907, 10.422, 20.758], [6.82, 10.006, 14.941], [4.712, 1.664, 23.228], [9.677, 6.974, 18.927], [6.15, 1.67, 24.751], [9.65, 1.309, 21.021], [1.724, 6.594, 18.505], [4.72, 8.659, 23.226], [5.612, 8.419, 19.394], [5.827, 10.414, 22.942], [7.112, 8.552, 20.849], [2.052, 3.411, 24.327], [5.834, 6.909, 22.927], [4.391, 1.844, 21.081], [9.571, 9.808, 15.924], [1.989, 5.388, 20.819], [1.715, 1.145, 17.02], [1.915, 6.583, 16.61], [2.869, 8.206, 16.666], [3.479, 5.78, 15.754], [2.264, 1.092, 14.974], [4.782, 2.582, 13.433], [3.77, 1.076, 18.571], [5.412, 7.505, 15.11], [7.14, 1.788, 20.583], [3.402, 1.219, 13.492], [5.708, 1.846, 19.105], [5.449, 5.599, 15.39], [2.254, 4.249, 14.796], [6.278, 1.371, 17.63], [1.72, 4.483, 16.964], [0.926, 9.556, 18.304], [4.582, 4.409, 14.077], [6.788, 3.456, 19.054], [6.93, 6.924, 18.999], [10.247, 8.376, 13.511], [1.847, 8.877, 20.866], [6.485, 8.729, 15.967], [1.146, 2.644, 14.817], [2.741, 3.7, 10.387], [7.155, 5.536, 14.488], [2.805, 9.965, 17.48], [9.536, 3.797, 18.97]]}, "structure_after_r2SCAN": {"cell_angstrom": [10.5, 10.5, 30.0], "elements": "Si Si Si O Si O Si O O O O Si Si Si Si O O Si O Si Si O O Si O Si O O Si O O Si O Si O Si Si O Si Si Si O O O O O O O O Si O O O O Si O O O O O O O O O O O O O O O O O O Hf Hf O O O O O O O O O Hf O O O O O O O O Hf O O O Hf O Hf O O Hf O Hf Hf Hf O O O Hf O O Hf Hf O O Hf O O Hf Hf O O O Hf Hf O O Hf Hf O Hf O O O O Hf Hf O O Hf O O O O O Nb O O Nb Nb O O O O Mo Nb Nb O O O O O O O O Mo O O O Nb O", "tags": "10111100011101110101110110100110100001000111000001010100100100000101011121111211211122212221211122121122112222222211222211212111121121211212122111111111111111111111111111111", "positions_angstrom": [[2.92, 7.205, 11.15], [4.583, 10.281, 6.159], [5.503, 6.173, 10.963], [0.681, 0.344, 11.24], [9.283, 8.413, 12.298], [8.367, 3.916, 10.128], [7.96, 3.932, 8.545], [3.571, 0.845, 5.401], [2.392, 4.998, 7.663], [0.486, 7.565, 16.081], [6.075, 7.003, 9.703], [7.779, 5.805, 13.018], [2.43, 1.911, 5.918], [1.735, 9.984, 10.334], [4.389, 3.394, 10.267], [2.87, 0.527, 9.778], [4.439, 0.126, 7.762], [1.866, 4.416, 11.535], [9.932, 1.533, 7.418], [9.331, 3.695, 11.422], [9.576, 0.687, 11.277], [4.399, 7.03, 11.8], [4.771, 2.489, 8.94], [0.24, 8.853, 15.014], [5.023, 4.84, 10.198], [3.667, 1.329, 8.564], [3.195, 6.705, 9.636], [2.744, 3.464, 5.49], [8.448, 7.494, 6.716], [8.168, 7.377, 12.863], [1.492, 5.564, 14.807], [3.612, 7.319, 6.446], [1.943, 6.046, 11.734], [7.721, 10.218, 5.978], [0.664, 5.128, 5.798], [2.115, 6.365, 8.495], [6.062, 6.389, 8.185], [9.28, 2.143, 11.92], [2.249, 4.91, 6.038], [8.604, 1.15, 8.271], [9.87, 1.815, 5.814], [0.376, 4.017, 11.104], [0.822, 9.212, 9.209], [9.711, 7.889, 10.806], [9.361, 3.34, 5.476], [0.924, 1.578, 5.349], [7.606, 2.42, 8.086], [9.434, 7.773, 7.994], [8.337, 8.736, 5.676], [10.357, 7.89, 9.304], [4.711, 6.505, 7.325], [5.036, 2.616, 11.526], [7.852, 10.403, 7.59], [8.847, 9.973, 12.091], [9.651, 4.77, 6.22], [9.295, 4.494, 7.793], [0.685, 6.49, 9.204], [6.132, 10.405, 5.632], [3.072, 6.178, 5.39], [8.904, 4.739, 12.583], [4.128, 8.732, 5.86], [7.008, 7.414, 7.41], [8.808, 6.131, 5.886], [6.715, 4.896, 8.174], [2.352, 7.602, 7.456], [2.398, 8.746, 11.21], [8.712, 0.802, 5.234], [1.577, 9.758, 14.775], [2.51, 1.845, 7.545], [8.989, 0.75, 9.77], [6.529, 5.612, 12.041], [6.618, 1.987, 13.847], [8.588, 1.483, 24.808], [8.447, 6.788, 20.646], [3.558, 10.308, 20.734], [4.485, 8.385, 21.291], [5.787, 9.027, 17.617], [8.558, 3.234, 22.854], [3.903, -0.154, 16.09], [4.42, 6.572, 19.343], [0.903, 8.469, 24.882], [1.77, 3.289, 19.338], [7.317, 5.028, 20.846], [1.89, 0.805, 20.541], [4.712, 4.972, 23.338], [8.591, 8.476, 24.818], [8.555, 10.223, 22.862], [2.461, 3.82, 12.912], [5.832, 3.225, 23.042], [3.342, 1.476, 24.82], [8.561, 6.734, 22.853], [4.388, 3.285, 18.99], [0.588, 6.728, 23.053], [8.396, 3.286, 20.615], [8.06, 7.783, 16.648], [9.808, 5.068, 21.201], [3.343, 8.467, 24.808], [7.302, 6.725, 24.434], [8.979, 9.768, 19.115], [9.968, 4.98, 23.34], [6.028, 4.995, 17.195], [4.606, 4.794, 21.16], [7.296, 3.229, 24.434], [3.309, 6.705, 22.86], [2.952, 6.994, 20.718], [0.438, 9.989, 20.316], [9.968, 8.475, 23.351], [3.302, 10.228, 22.864], [3.303, 3.216, 22.854], [3.341, 4.963, 24.814], [9.968, 1.477, 23.346], [0.901, 1.478, 24.877], [0.898, 4.978, 24.872], [7.299, 10.227, 24.442], [0.449, 4.953, 19.493], [3.617, 8.956, 19.128], [0.58, 3.227, 23.056], [2.053, 10.223, 24.452], [6.152, 8.473, 24.866], [0.581, 10.225, 23.068], [5.845, 5.051, 19.39], [3.188, 3.42, 20.793], [6.147, 4.976, 24.864], [5.832, 10.306, 19.995], [8.588, 4.984, 24.805], [2.778, 2.603, 17.719], [9.738, 8.528, 17.697], [3.696, 2.581, 15.854], [9.684, 8.609, 21.273], [2.051, 6.719, 24.445], [7.958, 10.22, 20.86], [6.903, 9.885, 15.09], [4.711, 1.477, 23.344], [9.742, 6.793, 19.05], [6.149, 1.482, 24.867], [9.677, 1.092, 21.125], [1.718, 6.267, 18.443], [4.719, 8.471, 23.342], [5.657, 8.232, 19.505], [5.827, 10.226, 23.058], [7.138, 8.365, 20.971], [2.052, 3.223, 24.443], [5.834, 6.722, 23.044], [4.41, 1.668, 21.188], [9.757, 9.654, 15.994], [1.996, 5.214, 20.916], [1.871, 0.934, 17.036], [2.034, 6.36, 16.596], [2.956, 8.003, 16.75], [3.71, 5.572, 15.941], [2.558, 0.861, 15.019], [5.041, 2.424, 13.405], [3.87, 0.906, 18.693], [5.545, 7.324, 15.22], [7.156, 1.585, 20.714], [3.776, 0.979, 13.591], [5.75, 1.646, 19.232], [5.631, 5.406, 15.505], [2.546, 4.037, 14.832], [6.364, 1.175, 17.763], [1.846, 4.191, 16.825], [1.011, 9.365, 18.385], [4.717, 4.203, 14.18], [6.819, 3.254, 19.191], [6.98, 6.746, 19.102], [10.374, 8.383, 13.508], [1.878, 8.659, 20.954], [6.577, 8.574, 16.077], [1.475, 2.38, 14.733], [2.794, 3.694, 10.394], [7.285, 5.427, 14.52], [2.916, 9.75, 17.559], [9.574, 3.588, 19.114]]}, "run_times": ["melt and quench of 2 cells with the learned potential PET-MAD, 64 runs (173 atoms): 2,499 to 8,274 s each on 4 vCPUs (AMD EPYC, Intel Xeon).", "r²SCAN relaxation, 127 runs (173 atoms): 129 to 1,338 s each on 16 vCPUs (AMD EPYC, Intel Xeon).", "HSE06 single point, 4 runs (173 atoms): 445 to 1,099 s each on 16 vCPUs (AMD EPYC, Intel Xeon)."]}